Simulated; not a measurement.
{"formula": "BaPt6B4", "space_group": "P-3m1", "property": "orbital make-up of the electronic states", "method": {"name": "r²SCAN, with Löwdin's projections of the states", "program": "our DFT code", "known_error": "In our tests on 61 crystals, our DFT code and VASP agreed within 0.05 eV on a centre and 1 point on a share nine times in ten, but another choice of orbitals often changes a share by 10 to 60% of itself, and typically moves a centre by 0.1 eV, or by 0.3 for an early metal's d and 0.7 for a metal's p."}, "notes": ["Our DFT code projects the states on free atoms' orbitals, made orthogonal by Löwdin's method, and our own script averages over energy, so counts and shares are approximate.", "A shell's centre is the mean energy of the middle 80% of its filled states, over all its element's atoms, and its marks are the means around their 10% and 90% points. Its count includes its share of the bonds, so a formally empty shell has one too.", "Energies are from the Fermi level, and states are counted down to −12 eV, or −17 for Ba 5p and B 2p. A shell may have gaps between its marks, so its centre is a mean and needn't be a level. Weight in a distant band can pull a mark far out, and the centre too.", "Densities of states are of both spins, and are converged to about 5%, except beside narrow peaks and in dips. Those at the Fermi level are averaged over about 0.1 eV, so beside a steep edge they take in its tail.", "The rest of the states lies in shells that aren't named, such as most elements' outer s, or in no orbital, as between the atoms. Most metals' empty p shells aren't projected on, so their neighbours' counts and shares take in part of that weight.", "The empty d shell of Ba is projected on for the shares, and not for the counts.", "The d shell of Ba is wide enough to take in part of the neighbours' states, so its weight at the Fermi level can be too high.", "These states are calculated without spin–orbit coupling, which would split Ba 5p and Pt 5d."], "values": {"filled_shells": {"Ba 5p": {"electrons_per_atom": 6.0, "centre_eV": -13.05, "lower_mark_eV": -13.2, "upper_mark_eV": -12.0}, "Pt 5d": {"electrons_per_atom": 8.9, "centre_eV": -3.39, "lower_mark_eV": -6.4, "upper_mark_eV": -1.1}, "B 2p": {"electrons_per_atom": 2.6, "centre_eV": -4.72, "lower_mark_eV": -8.6, "upper_mark_eV": -0.8}}, "states_at_the_fermi_level_per_eV_per_atom": 0.28, "mean_states_per_eV_per_atom_in_ranges_from_the_fermi_level": {"−1.5 to 0 eV": 0.68, "−0.3 to 0 eV": 0.4, "0 to 0.3 eV": 0.23, "0 to 1.5 eV": 0.18}, "shares_at_the_fermi_level_percent": {"Pt 5d": 52, "B 2p": 34, "Ba 5d": 2, "the rest": 11}, "states_at_the_fermi_level_per_eV_per_atom_of_its_element": {"Ba 5d": 0.059, "Pt 5d": 0.27, "B 2p": 0.27}}, "structure": {"cell": {"a": 6.221, "c": 5.257}, "sites": [["Ba", "1a", 0, 0, 0], ["Pt", "6i", 0.4815, 0.5185, 0.2515], ["B", "2d", "1/3", "2/3", 0.575], ["B", "2d", "1/3", "2/3", 0.923]], "relaxed_in": "r²SCAN", "starting_structure": "a calculated one from the Materials Project"}, "ground_state": {"method": "r²SCAN", "program": "our DFT code", "energy_above_hull_meV_per_atom": 4, "magnetic_order": "none"}, "notes_on_the_results": {"notes": ["Within 1.5 eV of the Fermi level the density of states, per eV and atom and averaged over about 0.1 eV, is highest (1.02) at −1.40 eV. Within 1.5 eV of the Fermi level it is lowest (0.13) at +0.95 eV."]}, "run_times": {"this_property": ["Our DFT code, r²SCAN single point with density of states, 2 runs (11 atoms, 7×7×7 k-mesh, 1,872-point k-mesh for the density of states): 16 to 19 s each on 16 vCPUs (AMD EPYC).", "Of these, the runs added for the analysis of the shells (methods run: r²SCAN) used 4.3 vCPU-minutes.", "Of these, the runs added for the analysis of the Fermi level (methods run: r²SCAN) used 5.1 vCPU-minutes.", "A calculation may also rest on runs that weren't added for it."]}}